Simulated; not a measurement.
{"material": "amorphous Si₇₂Y₂₈ oxynitride with 23% N", "nominal_atomic_percent": {"N": 14.38, "O": 48.14, "Si": 26.98, "Y": 10.49}, "how_its_cells_were_made": "The learned potential PET-MAD-S 1.6 cooled 6 melts of about 102 atoms (starting temperature 3800 to 4300 K) at 83 to 95 K/ps, with its pressure corrected to DFT's, to 45% of their starting temperature, and then to 300 K in a few ps. VASP, in r²SCAN+rVV10 without spin, then relaxed each glass's atoms and volume at 0 K. Springs kept the hot anions from pairing. So fast a quench leaves more disorder than a real glass has, and the composition may really crystallise or unmix.", "cell": "Number 3 of 6. One cell's values scatter about the glass's.", "atoms_in_the_cell": {"N": 14, "O": 48, "Si": 27, "Y": 10}, "structure": {"method": "A learned potential's quench, last relaxed in r²SCAN+rVV10 by our DFT code.", "cubic_cell_side_angstrom": 10.895, "positions_angstrom": {"N": [[7.44, 2.63, 6.34], [6.41, 1.69, 4.07], [8.36, 10.36, 10.74], [2.27, 2.6, 1.09], [10.69, 0.9, 7.9], [4.31, 8.35, 2.51], [10.49, 9.71, 6.16], [9.2, 3.16, 4.08], [2.22, 2.14, 7.38], [6.61, 8.5, 0.71], [0.05, 4.48, 1.06], [9.0, 5.93, 2.73], [4.86, 1.48, 6.49], [10.36, 6.49, 6.86]], "O": [[2.45, 10.04, 2.32], [7.06, 4.23, 3.83], [1.1, 4.6, 7.93], [2.75, 5.42, 4.46], [4.37, 3.39, 4.64], [10.48, 1.63, 1.33], [0.46, 1.72, 5.23], [5.34, 6.12, 1.58], [10.77, 10.38, 3.5], [1.73, 0.11, 10.41], [1.0, 3.26, 3.22], [9.69, 4.02, 7.53], [5.75, 4.08, 7.68], [9.69, 2.86, 10.12], [3.66, 6.14, 10.4], [4.17, 10.04, 0.15], [9.73, 6.72, 0.17], [4.63, 3.89, 0.48], [8.91, 8.64, 2.03], [10.28, 9.33, 8.85], [4.79, 8.86, 6.57], [9.15, 8.22, 4.47], [5.15, 5.7, 5.61], [2.18, 8.21, 5.16], [3.42, 8.16, 8.75], [8.49, 3.57, 1.53], [3.64, 0.9, 4.1], [8.37, 10.68, 4.7], [3.77, 0.05, 8.57], [6.06, 9.17, 8.73], [1.26, 6.91, 9.27], [2.7, 5.2, 1.76], [2.45, 8.2, 0.42], [7.55, 5.76, 6.48], [2.26, 10.86, 6.43], [8.18, 8.13, 7.37], [0.5, 6.93, 2.3], [6.53, 1.77, 8.7], [0.42, 4.36, 5.39], [5.54, 6.7, 8.02], [3.35, 4.5, 6.87], [7.22, 10.76, 2.25], [4.19, 1.5, 10.5], [6.85, 7.5, 3.25], [5.96, 10.0, 4.51], [8.31, 10.82, 7.74], [2.94, 3.59, 9.46], [8.59, 6.14, 8.85]], "Si": [[9.81, 9.76, 4.61], [9.86, 10.3, 7.58], [8.47, 7.53, 3.16], [8.7, 6.59, 7.27], [6.07, 2.5, 7.3], [9.87, 3.05, 0.83], [3.41, 0.93, 7.23], [3.27, 0.18, 10.12], [5.8, 7.66, 1.97], [3.39, 9.17, 1.35], [3.86, 4.76, 5.34], [7.0, 0.12, 3.81], [4.13, 5.37, 0.85], [4.79, 1.84, 4.72], [2.64, 7.32, 9.95], [6.01, 5.53, 6.96], [3.45, 2.9, 10.86], [0.98, 1.13, 6.71], [10.28, 6.1, 1.56], [4.9, 8.2, 8.04], [10.8, 4.89, 6.79], [7.82, 9.59, 1.26], [1.57, 3.93, 1.78], [10.84, 3.12, 4.49], [8.43, 4.35, 2.98], [7.54, 2.88, 4.71], [2.46, 3.71, 7.93]], "Y": [[8.76, 2.22, 8.11], [6.26, 0.0, 10.05], [10.49, 5.31, 9.56], [6.94, 9.64, 6.48], [8.32, 8.14, 9.76], [10.49, 0.34, 10.31], [2.29, 7.06, 3.32], [1.33, 0.91, 2.73], [1.04, 8.16, 7.0], [3.78, 9.62, 4.6]]}}, "density": {"method": "The volume that VASP's r²SCAN+rVV10 gave after the learned potential's quench.", "known_error": "It was 4% from the measured density (root mean square) in 45 oxide glasses and dense films.", "g_per_cm3": 3.35}, "thermal_conductivity": {"method": "Calculated by the harmonic theory of Allen and Feldman, in r²SCAN+rVV10 without spin, by our plane-wave PAW DFT code. That relaxed the cell's atoms again at its volume, to 0.003 eV/Å, and found its force constants by perturbation theory, at 500 eV and Γ. They were interpolated to 4×4×4 wavevectors, with the long-ranged forces of the Born charges. A mode's diffusivity sums its couplings to the others by the heat flux, and we gave that sum's delta function a Gaussian's standard deviation of 1.4 meV, which is four spacings of the lower half of the modes. The modes have Bose–Einstein statistics, and the structure is frozen at every temperature. Anharmonicity, the long free paths of sound waves, any electrons' heat and a film's interfaces are left out.", "known_error": "It usually reads low, and it failed its check on films. For about 55 bulk oxide glasses at room temperature, it gave a median 0.8 of the measured value, and 0.65 to 1.1 for eight in ten. About a quarter of those were measured as diffusivities, which we multiplied by our own heat capacities. For 19 oxide and nitride films the median was 0.8 too, but that range was 0.5 to 1.6, and it predicted the changes between one laboratory's films no better than assuming none. In–Zn and In–Ga–Zn oxides read 0.45 to 0.75, and no oxide of Hf or Zr could be checked. Other temperatures are nearly unchecked, and the cold values can be much lower still, as Si₃N₄'s was at 100 K.", "at_300_k_w_per_m_k": 0.829, "along_x_y_and_z_at_300_k_w_per_m_k": [0.832, 0.855, 0.8], "by_temperature_w_per_m_k": {"100 K": 0.426, "150 K": 0.583, "200 K": 0.692, "250 K": 0.77, "300 K": 0.829, "400 K": 0.91, "500 K": 0.96, "600 K": 0.993}}, "dielectric_response": {"method": "Perturbation theory in r²SCAN+rVV10 by our DFT code, on a shifted 2×2×2 mesh, with the ions' part from the harmonic modes at Γ. One soft mode can dominate that part in a cell.", "known_error": "These weren't themselves checked against measurements. In 356 oxide cells both constants were a median 2% above those of a method in VASP, whose static constant erred by about 25% against measured oxides. That one was 1.6 to 1.8 times too high for five of nine films with much La or Zr, and only 0.4 to 0.6 of the four highest measured constants, those of Nb₂O₅, SrTa₂O₆, LaLuO₃ and a bismuth borate.", "electronic_dielectric_constant": 3.08, "static_dielectric_constant": 9.77, "mean_born_charges_e": {"N": -2.24, "O": -1.91, "Si": 3.21, "Y": 3.65}}, "run_times": ["r²SCAN+rVV10 relaxation, perturbation theory with a field and Allen–Feldman sums in our DFT code (99 atoms): 439 s on 16 vCPUs (AMD EPYC)."]}